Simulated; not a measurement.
{"series": "A molecule breaks one of a surface atom's bonds (the proton's relay: none; the surface: Ge(111), with one F on each top Ge atom; the site: 1; the bond: to *Ge (a back bond); the atom's end groups: F₃; the atom's bonds to the solid: 1; the earlier steps: 2 × F₂)", "what_changes": "the etchant", "about": "These values are gathered from the members' own records, and the series may have further members that aren't given here. A pair of members is compared in the methods that have both. The methods disagree on it if two put it in opposite orders, each by more than any stated margin, and it's otherwise too close to tell if one is within that margin. Signs are counted likewise. A percentage is null where the mean size is within the margin. Agreement between methods doesn't show that they're right.", "quantities": [{"quantity": "the adsorption energy, in eV", "methods_and_checks": ["Plane-wave PAW DFT on slabs in the DFT code, with no zero-point terms. A learned potential proposed the structures, r²SCAN+rVV10 converged them, and any other method is a single point on those. Where 17 saddles from the same search were set against experiments, mostly for small molecules on silicon and metals, r²SCAN+rVV10's energy from the gas was off by 0.38 eV on average (70% of their mean size), and too low in 16. Against seven measured activation energies of eliminations from silanes, halodisilanes and germanes in the gas, r²SCAN+rVV10 with zero-point terms was off by 0.18 eV on average (8%), and missed our mark on the changes between like reactions (0.28 eV off, or about 100% of their mean size). On those molecules ωB97M-V (7%) and CCSD(T) (5%) met our marks. The highest step of one atom's removal didn't predict the measured activation energies of eight whole etches of Si and SiO₂, and missed our mark. Three of those, all by halogens or their atoms, had a stage for which no path to a stable product was found, and the other five were off by 0.8 eV on average (about 80%). RPBE has no dispersion term, so can put a state that dispersion binds, as it does a large adsorbed molecule, far too high. The methods' agreement is therefore also counted without it."], "members": [{"member": "Br₂", "note": "Its own record lists a doubt. A search for the etchant's first reaction there has a record of its own. In the surface before the step F76 lies 2.4 Å under Ge46, where it may not get directly from the gas. Earlier steps left its group in a pit, and the value includes the relief of any strain there.", "r²SCAN+rVV10": -0.36, "HSE06-D3(BJ)": -0.27, "rev-vdW-DF2": -0.24, "RPBE": 0.64, "ωB97M-V": -0.35}, {"member": "HCl", "note": "Its own record lists a doubt. In the surface before the step F76 lies 2.4 Å under Ge46, where it may not get directly from the gas. Earlier steps left its group in a pit, and the value includes the relief of any strain there.", "r²SCAN+rVV10": -0.3, "HSE06-D3(BJ)": -0.22, "rev-vdW-DF2": -0.21, "RPBE": 0.31}], "agreement": {"margin": 0.03, "all methods but RPBE": {"on_each_member's_sign": {"agree": 2, "disagree": 0}, "on_each_pair's_order": {"agree": 0, "disagree": 0, "too_close_to_tell": 1}}, "all methods": {"on_each_member's_sign": {"agree": 0, "disagree": 2}, "on_each_pair's_order": {"agree": 0, "disagree": 1}}, "HSE06-D3(BJ) against r²SCAN+rVV10": {"on_each_member's_sign": {"agree": 2, "disagree": 0}, "on_each_pair's_order": {"agree": 1, "disagree": 0}, "mean_difference": 0.085, "mean_absolute_difference_as_percent_of_the_mean_size": 25.8, "mean_absolute_difference_in_changes_between_members_as_percent_of_their_mean_size": 16.7}, "rev-vdW-DF2 against r²SCAN+rVV10": {"on_each_member's_sign": {"agree": 2, "disagree": 0}, "on_each_pair's_order": {"agree": 0, "disagree": 0, "too_close_to_tell": 1}, "mean_difference": 0.105, "mean_absolute_difference_as_percent_of_the_mean_size": 31.8, "mean_absolute_difference_in_changes_between_members_as_percent_of_their_mean_size": 50.0}, "RPBE against r²SCAN+rVV10": {"on_each_member's_sign": {"agree": 0, "disagree": 2}, "on_each_pair's_order": {"agree": 0, "disagree": 1}, "mean_difference": 0.805, "mean_absolute_difference_as_percent_of_the_mean_size": 243.9, "mean_absolute_difference_in_changes_between_members_as_percent_of_their_mean_size": 650.0}}}, {"quantity": "the reaction energy, in eV", "methods_and_checks": ["Plane-wave PAW DFT on slabs in the DFT code, with no zero-point terms. A learned potential proposed the structures, r²SCAN+rVV10 converged them, and any other method is a single point on those. Where 17 saddles from the same search were set against experiments, mostly for small molecules on silicon and metals, r²SCAN+rVV10's energy from the gas was off by 0.38 eV on average (70% of their mean size), and too low in 16. Against seven measured activation energies of eliminations from silanes, halodisilanes and germanes in the gas, r²SCAN+rVV10 with zero-point terms was off by 0.18 eV on average (8%), and missed our mark on the changes between like reactions (0.28 eV off, or about 100% of their mean size). On those molecules ωB97M-V (7%) and CCSD(T) (5%) met our marks. The highest step of one atom's removal didn't predict the measured activation energies of eight whole etches of Si and SiO₂, and missed our mark. Three of those, all by halogens or their atoms, had a stage for which no path to a stable product was found, and the other five were off by 0.8 eV on average (about 80%). RPBE has no dispersion term, so can put a state that dispersion binds, as it does a large adsorbed molecule, far too high. The methods' agreement is therefore also counted without it."], "members": [{"member": "Br₂", "note": "Its own record lists a doubt. A search for the etchant's first reaction there has a record of its own. In the surface before the step F76 lies 2.4 Å under Ge46, where it may not get directly from the gas. Earlier steps left its group in a pit, and the value includes the relief of any strain there.", "r²SCAN+rVV10": -1.7, "HSE06-D3(BJ)": -1.78, "rev-vdW-DF2": -1.61, "RPBE": -1.94, "ωB97M-V": -1.69}, {"member": "Cl₂", "note": "Its own record lists a doubt. A search for the etchant's first reaction there has a record of its own. In the surface before the step F76 lies 2.4 Å under Ge46, where it may not get directly from the gas. Earlier steps left its group in a pit, and the value includes the relief of any strain there.", "r²SCAN+rVV10": -2.32, "HSE06-D3(BJ)": -2.34, "rev-vdW-DF2": -2.18, "RPBE": -2.57, "ωB97M-V": -2.31}, {"member": "HCl", "note": "Its own record lists a doubt. In the surface before the step F76 lies 2.4 Å under Ge46, where it may not get directly from the gas. Earlier steps left its group in a pit, and the value includes the relief of any strain there. It's to the lowest product found.", "r²SCAN+rVV10": -0.18, "HSE06-D3(BJ)": -0.29, "rev-vdW-DF2": -0.19, "RPBE": -0.93}], "agreement": {"margin": 0.03, "all methods but RPBE": {"on_each_member's_sign": {"agree": 3, "disagree": 0}, "on_each_pair's_order": {"agree": 3, "disagree": 0}}, "all methods": {"on_each_member's_sign": {"agree": 3, "disagree": 0}, "on_each_pair's_order": {"agree": 3, "disagree": 0}}, "HSE06-D3(BJ) against r²SCAN+rVV10": {"on_each_member's_sign": {"agree": 3, "disagree": 0}, "on_each_pair's_order": {"agree": 3, "disagree": 0}, "mean_difference": -0.07, "mean_absolute_difference_as_percent_of_the_mean_size": 5.0, "mean_absolute_difference_in_changes_between_members_as_percent_of_their_mean_size": 4.2}, "rev-vdW-DF2 against r²SCAN+rVV10": {"on_each_member's_sign": {"agree": 3, "disagree": 0}, "on_each_pair's_order": {"agree": 3, "disagree": 0}, "mean_difference": 0.0733, "mean_absolute_difference_as_percent_of_the_mean_size": 5.7, "mean_absolute_difference_in_changes_between_members_as_percent_of_their_mean_size": 7.0}, "ωB97M-V against r²SCAN+rVV10": {"on_each_member's_sign": {"agree": 2, "disagree": 0}, "on_each_pair's_order": {"agree": 1, "disagree": 0}, "mean_difference": 0.01, "mean_absolute_difference_as_percent_of_the_mean_size": 0.5, "mean_absolute_difference_in_changes_between_members_as_percent_of_their_mean_size": 0.0}, "RPBE against r²SCAN+rVV10": {"on_each_member's_sign": {"agree": 3, "disagree": 0}, "on_each_pair's_order": {"agree": 3, "disagree": 0}, "mean_difference": -0.413, "mean_absolute_difference_as_percent_of_the_mean_size": 29.5, "mean_absolute_difference_in_changes_between_members_as_percent_of_their_mean_size": 23.8}}}]}